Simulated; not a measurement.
{"formula": "CaCu2AlS4", "space_group": "I-42m", "property": "magnetic ground state among collinear orders", "method": {"name": "r²SCAN", "program": "dft", "known_error": "On metals with no moment on V to Ni or in an f shell in our tests, it told rightly whether a magnet has a net moment or is an antiferromagnet in 4 of 7, gave moments to 7 of 18 that have no magnetic order, and made weak magnets' moments several times too large. Its competing phases and elements may have used any of our builds. Put on one zero, their energies agreed within 0.13 meV per atom in nine of ten, but about one magnetic run in fifty ended in another state."}, "notes": ["The moments are spins alone, and a site's is that within a sphere whose radius is about 0.4 of its atom's shortest bond."], "caution": "Some of these results are doubtful; see the notes after them.", "structure": {"cell": {"a": 6.311, "c": 7.541}, "sites": [["Ca", "2a", 0, 0, 0], ["Cu", "4d", 0, 0.5, 0.25], ["Al", "2b", 0, 0, 0.5], ["S", "8i", 0.2066, 0.2066, 0.3305]], "relaxed_in": "r²SCAN", "starting_structure": "a calculated one from the Alexandria database"}, "values": {"magnetic_order": "antiferromagnetic", "kind_of_order_is_decided_in_this_method": false, "net_moment_μB_per_formula_unit": 0.0, "site_moments_μB": {"Cu": [0.15, -0.15], "S": [0.04, -0.04]}, "list_of_orders": [{"order": "the ground state's order (spins opposed in all of the Cu–Cu pairs at 3.77 Å)", "energy_meV_per_magnetic_atom": -1.1}, {"order": "no moments", "energy_meV_per_magnetic_atom": 0}]}, "ground_state": {"method": "r²SCAN", "program": "dft", "energy_above_hull_meV_per_atom": 89}, "notes_on_the_results": {"notes": ["By their coarse meshes of k-points, the list's energies can be several meV off.", "The magnetic order is undecided, since the lowest states are too close to rank with confidence. The values are for one of them. Spins are opposed in all of the Cu–Cu pairs at 3.77 Å and in none at 4.46 Å. The spins form alternating (001) layers, 3.8 Å apart. The pairs that S bridges at over 140° are Cu–S–Cu at 4.46 Å (144°), all parallel. Only some starts reach its moments, and DFT often gives such a metal moments that the real one lacks, so this one's may not be real.", "This is the lowest state found from ten collinear starts. The list's distances and energies, per Cu, are from rougher runs with fewer k-points, on the structure relaxed from parallel spins. With the full k-points, and relaxed only where that promised a gain, this state lies 3.2 meV per Cu below the state without moments. Relaxing this order promised next to no gain, so its structure is the one to which the parallel start relaxed."]}}